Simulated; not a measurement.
{"formula": "C9H7ClN2S2", "space_group": "P2_1", "property": "refractive index and optical absorption", "method": {"name": "r²SCAN+rVV10 by independent particles, moved to HSE06's gap, without excitons, local fields, phonons or spin–orbit coupling", "program": "dft", "known_error": "In our tests on three crystals of molecules or rare-gas atoms the refractive index was 6 to 9% too high, partly because their relaxed cells are denser than the measured ones."}, "notes": ["Local fields, which are strong in a molecule or a molecular ion, would lower the index most along its bonds, and can halve the birefringence.", "The onsets rest on HSE06's gap, which is too narrow in such crystals, and leave out excitons, which lower a real edge and so take back much of that error, or reverse it. In our two tests, that gap lay 0.3 and 0.4 eV above the measured edge of absorption.", "Coordinates of k are in the reciprocal axes of the conventional cell."], "caution": "The crystal's structure or ground state is in some doubt; see the notes after the results.", "structure": {"cell": {"a": 3.802, "b": 22.771, "c": 5.917, "beta": 102.98}, "sites": [["C", "2a", 0.0102, 0, 0.2033], ["C", "2a", 0.2625, 0.0865, 0.1967], ["C", "2a", 0.2683, 0.4357, 0.0753], ["C", "2a", 0.291, 0.0842, 0.4321], ["C", "2a", 0.2653, 0.8092, 0.5946], ["C", "2a", 0.2855, 0.7837, 0.8073], ["C", "2a", 0.4407, 0.3818, 0.1556], ["C", "2a", 0.4562, 0.1277, 0.6121], ["C", "2a", 0.4225, 0.8654, 0.6166], ["H", "2a", 0.139, 0.7883, 0.4326], ["H", "2a", 0.2398, 0.4674, 0.2086], ["H", "2a", 0.255, 0.1477, 0.6945], ["H", "2a", 0.3674, 0.1225, 0.1119], ["H", "2a", 0.3392, 0.6071, 0.2509], ["H", "2a", 0.4379, 0.8936, 0.4716], ["H", "2a", 0.4173, 0.6627, 0.4678], ["N", "2a", 0.1047, 0.0401, 0.0684], ["N", "2a", 0.1547, 0.447, 0.8568], ["S", "2a", 0.1144, 0.0184, 0.4959], ["S", "2a", 0.5052, 0.3271, 0.9649], ["Cl", "2a", 0.1271, 0.7158, 0.8563]], "relaxed_in": "r²SCAN+rVV10", "starting_structure": "a measured one from the Crystallography Open Database"}, "values": {"refractive_index_at_long_wavelengths": 2.05, "electronic_permittivity": 4.19, "refractive_index_at_589_nm": 2.38, "refractive_index_at_589_nm_by_polarisation": {"at 21° from a": 1.77, "at 34° from c": 2.47, "along b": 2.78}, "birefringence_at_long_wavelengths": 0.56, "birefringence_at_589_nm": 1.016, "abbe_number": null, "onset_of_direct_absorption_at_1_per_μm_eV": 2.49, "onset_above_band_gap_eV": 0.02, "onset_of_direct_absorption_at_10_per_μm_eV": 2.52, "direct_absorption_at_589_nm_per_μm": 0, "efficiency_of_an_ideal_solar_cell_0.5_μm_thick_by_direct_absorption_percent": 11.6}, "ground_state": {"method": "r²SCAN+rVV10", "program": "dft", "energy_above_hull_meV_per_atom": 323, "magnetic_order": "none"}, "notes_on_the_results": {"notes": ["Every transition is moved up by 0.61 eV, which makes the least direct gap 2.49 eV, as in HSE06. That is also its band gap, to within 0.02 eV.", "The transition across r²SCAN+rVV10's least direct gap, at the zone-boundary point k = (0.5, 0, 0), is weak: its Kane energy 2|p|²/m is 0.76 eV, as a mean over polarisations. No transition at that point up to 3.0 eV higher has a mean Kane energy of 1 eV. But absorption is strong just above that gap, so the transition across the least direct gap doesn't describe the edge.", "Some polarisation reaches 1 per μm at 2.49 eV, and at 3.92 eV all of them do, a spread of 1.43 eV. The first polarisation lies along b and the last at 28° from a, 90° apart. In between, the strongest absorption falls back to 0.00 per μm, at 3.59 eV.", "Up to 9 eV, the mean ε₂, smoothed by 0.1 eV, has peaks of 6.4 at 2.8 eV, 1.7 at 4.3 eV and 2.8 at 6.4 eV.", "The mean index rises by 1.0022 from 656 to 486 nm, for an Abbe number of 1.4, which doesn't count, since the crystal absorbs at or near those wavelengths.", "Sunlight (AM1.5G) offers 6.6 mA/cm² above the band gap of 2.47 eV, of which a film 500 nm thick on a mirror, with no reflection at its front, absorbs 5.8. With only the radiative loss of a perfect absorber with that gap, a film's efficiency would be 11.6%.", "The remaining notes are on the crystal's structure and ground state.", "Its volume ends 7% smaller than in the measured structure from which it began. The calculation leaves out thermal and zero-point expansion.", "In our tests on crystals of molecules, so narrow a gap in r²SCAN+rVV10 was typically 25 to 40% narrower than HSE06's, which may itself be too narrow."]}, "run_times": {"this_property": ["HSE06 single point with band energies (42 atoms, 21 k-points, bands at 8 k-points): 24 s on 32 vCPUs (AMD EPYC).", "r²SCAN+rVV10 single point with independent-particle optics (42 atoms, 36 k-points, 185 bands, k·p interpolation between the k-points): 91 s on 16 vCPUs (Intel Xeon).", "r²SCAN+rVV10 single point with independent-particle optics (42 atoms, 36 k-points, 1 k-point for the optics, 57 empty bands): 34 s on 16 vCPUs (AMD EPYC).", "Together these used 46 vCPU-minutes."]}}